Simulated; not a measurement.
{"formula": "S", "space_group": "Fddd", "property": "effective masses", "method": {"name": "r²SCAN+rVV10 without spin–orbit coupling or phonons, as the bare bands' conductivity masses, averaged over each edge's carriers at 300 K", "program": "The DFT code and BoltzTraP2 26.3.1", "known_error": "We have no test on crystals of molecules, whose masses depend strongly on the functional, and whose real carriers often hop as small polarons."}, "notes": ["A carrier's mass is the harmonic mean over directions.", "The distance to the next band is the least at one k-point, among the states within 0.1 eV of the edge.", "Coordinates of k are in the reciprocal axes of the conventional cell.", "The remaining notes are on the crystal's structure and ground state.", "In a crystal of molecules, the gap in r²SCAN+rVV10 was typically 35 to 45% narrower than by G₀W₀ in our tests."], "values": {"electron_mass_mₑ": 1.5, "electron_masses_by_direction_mₑ": {"along b": 0.89, "along c": 2.0, "along a": 2.5}, "electron_density_of_states_mass_mₑ": 2.7, "effective_density_of_conduction_states_at_300_K_per_cm3": 1.1e+20, "conduction_bottom_at": "near k = (0.87, 0, 0.04)", "distance_to_the_next_conduction_band_eV": 0.0, "hole_mass_mₑ": 1.5, "hole_masses_by_direction_mₑ": {"along a": 0.86, "along c": 1.6, "along b": 4.0}, "hole_density_of_states_mass_mₑ": 1.7, "effective_density_of_valence_states_at_300_K_per_cm3": 5.8e+19, "valence_top_at": "Γ", "distance_to_the_next_valence_band_eV": 0.12}, "structure": {"origin_choice": 2, "cell": {"a": 10.345, "b": 12.696, "c": 24.438}, "sites": [["S", "32h", 0.0337, 0.2839, 0.4241], ["S", "32h", 0.0354, 0.0899, 0.8801], ["S", "32h", 0.0444, 0.2664, 0.0031], ["S", "32h", 0.1052, 0.0458, 0.6997]], "relaxed_in": "r²SCAN+rVV10", "starting_structure": "a measured one from the Crystallography Open Database"}, "ground_state": {"method": "r²SCAN+rVV10", "program": "dft", "energy_above_hull_meV_per_atom": 0, "magnetic_order": "none"}, "run_times": {"this_property": ["r²SCAN+rVV10 single point with band energies, 6 runs (32 atoms, 15 k-points): from 9 s (bands at 18 k-points) to 79 s (bands at 320 k-points) on 16 vCPUs (AMD EPYC), summing to 4.6 min.", "r²SCAN+rVV10 single point with band energies (32 atoms, 15 k-points, bands at 1 k-point): 15 s on 4 vCPUs (AMD EPYC).", "BoltzTraP2, band interpolation and Boltzmann transport (32 atoms, 8 bands, 435 irreducible k-points): 7 s on 4 vCPUs (AMD EPYC).", "Together these used 75 vCPU-minutes."]}}